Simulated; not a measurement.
{"film": "amorphous In₂O₃", "defect": "two H in an oxygen vacancy", "method": "Plane-wave PAW DFT in VASP 6.6.1, with the potentials In_d, Ga_d_GW, Zn, O and H, at 450 eV, in a periodic amorphous cell of about 72 metal atoms, made self-consistent at the one k-point (¼, ¼, ¼). Each run begins with a rough one in PBEsol, which in a charged cell gives a BRMIX warning, as it starts from neutral atoms. Every run is a single point at a structure that r²SCAN relaxed in our DFT code, in a cell that a learned potential had quenched. A defect's structure is a minimum from a search about one site. It needn't be the lowest there, nor its charge the stable one. The cell has one defect for about 100 O, and a uniform background cancels any charge. Its O are matched to the perfect film's by the least movement, which also names any vacant site, and a distance from the defect is from the nearest of that site and its H. r²SCAN and LAK are meta-GGAs, and HSE06 is a screened hybrid. A quadrupole coupling, as NMR sees it, is C_Q = eQV_zz/h, where V_zz is the largest principal value in size of the electric field gradient at the nucleus, with the atoms at rest and no spin. η is that tensor's asymmetry, from 0 to 1, and near 1 the sign of C_Q means little. Q is 2.85783 for ²H, −25.58 for ¹⁷O, 772 for ¹¹⁵In, 107 for ⁷¹Ga and 122 for ⁶⁷Zn, in mb (Pyykkö, Mol. Phys. 116, 1328, 2018), the last good to 8%. The cores are frozen, so their polarisation is left out. The atoms described are any H, any hydroxyl's O, the nearest metal to any H on metal and, where electrons are trapped, the nearby metal or pair of metals whose spheres gain most s electrons in r²SCAN. Beside an H, those must also match the metals that hold the electrons in our DFT code. If that leaves no O or no metal, the most changed one is added, which is that within 4 Å whose 1s level the defect moves most, up or down. In, Ga and Zn count as bonded to O within 2.65, 2.35 and 2.5 Å, and to H within 2.45, 2.2 and 2.25, and H to O within 1.3.", "film's_making": "The film is modelled by 7 cubic, periodic and stoichiometric cells of 180 atoms, with no surface and no hydrogen of their own. A learned potential cooled each from a melt, at 30 K/ps from 1,900 to 700 K, at no pressure. Most compositions were cooled more slowly, but those like this one then tend to crystallise. 5 more of this film's cells were dropped for beginning to crystallise. r²SCAN relaxed the cells to zero pressure, though a cube keeps a shear stress of about 1 GPa, and aged them: it put a vacancy (neutral, and +2) or a proton at each O, or a hydride beside each metal atom, relaxed, undid that and relaxed again, and kept any form that was over 0.04 eV lower with no O–O or metal–metal bond. A wider search can still find lower ones. A sputtered or ALD film isn't made so, and its structure may differ.", "known_errors": "Against PySCF's r²SCAN with all electrons in 11 small molecules, the gradients at In, Ga and Zn were on average 10 to 12% too small with the usual potentials, and 2 to 4% with semicore ones, which free the next s and p shells. With either they were about 4% too small at O, and 3% too large at H. In four cells of amorphous InGaZnO₄, semicore potentials raised In's by 10%, Ga's by 9% and Zn's by 4%. No value here is corrected for that. In five defects' cells with the usual potentials, a cutoff of 600 eV or four k-points moved an element's in r²SCAN by under 1% on average. No larger cell was tried, and no second code has repeated a film.", "lab_check": "Against seven measured couplings of Zn, Ga and O in crystalline oxides and hydroxides, r²SCAN's median miss was 20%, which misses our bar of 15%, LAK's 20% and HSE06's 18%. r²SCAN's were 20 to 26% too small at three Ga, 43% at the one Zn, and up to 17% too large at three O. With semicore potentials, which we tried afterwards, its median miss was 18%. We found none at In or H, or in a film.", "series": "Quadrupole couplings: pairs of H in oxygen vacancies in amorphous In₂O₃", "cell": {"name": "cell 3, site 153", "atoms_with_no_defect": "In72 O108", "side_Å": 13.46, "film's_density_g/cm³": 6.77}, "charge": "+2", "hydrogen_is": "one H on metal and a hydroxyl", "metals_about_the_vacant_site_in_the_perfect_film": "In4", "atoms_within_4_Å_of_the_defect_or_described_below,_by_their_numbers_in_this_cell,_xyz_in_Å": "the vacant site: 0.10 -0.23 0.05; H 179: 0.00 0.00 0.00; H 180: 2.77 -0.05 0.22; O 177: 2.97 -0.95 0.53; In 65: 0.48 1.73 -0.21; O 156: 2.62 2.05 -0.29; In 69: -2.13 -0.15 0.71; O 155: 1.77 -0.07 -1.89; In 26: 0.01 -1.45 -2.02; O 121: 5.15 0.92 0.02; O 169: -1.87 -1.53 -1.03; In 24: 4.87 -0.85 1.56; O 106: -1.54 1.81 1.12; In 2: 2.98 -1.95 -1.62; In 48: 4.05 1.14 -1.79; In 52: 1.59 -0.93 2.55; O 83: -1.49 -1.86 1.66; O 154: 1.03 1.01 2.41; O 113: 1.21 -2.93 -1.14; O 90: -0.30 2.28 -2.18; O 167: -2.95 0.93 -1.09; O 178: 4.05 1.83 2.72; O 82: 3.52 -1.39 3.23; In 63: 4.35 2.88 0.94; O 122: 4.53 -0.79 -2.67; O 136: 1.24 -2.93 2.10; O 171: -0.53 -0.08 -3.59; In 49: -0.77 1.85 3.14; In 32: -2.09 1.31 -2.95; In 3: -2.49 -3.13 0.30; O 119: 0.41 3.87 -0.19; In 35: 1.21 1.28 -3.48; O 79: 6.41 -1.53 0.14", "nuclei": [{"nucleus": "²H of atom 179", "is": "an H on metal", "neighbours_(and_how_many_O_each_metal_has)": "In at 1.80 Å (4 O), In at 2.25 Å (5 O); nearest O at 2.59 and 2.62 Å", "C_Q_MHz": {"r²SCAN": 0.042, "LAK": 0.044, "HSE06": 0.043}, "η": {"r²SCAN": 0.29, "LAK": 0.29, "HSE06": 0.28}}, {"nucleus": "²H of atom 180", "is": "a hydroxyl's H", "neighbours_(and_how_many_O_each_metal_has)": "nearest O at 0.976 and 2.17 Å; its O has In at 2.17 Å (6 O), In at 2.37 Å (6 O), In at 2.45 Å (5 O)", "C_Q_MHz": {"r²SCAN": 0.265, "LAK": 0.265, "HSE06": 0.267}, "η": {"r²SCAN": 0.05, "LAK": 0.05, "HSE06": 0.05}}, {"nucleus": "¹⁷O of atom 177", "is": "a hydroxyl's O", "neighbours_(and_how_many_O_each_metal_has)": "In at 2.17 Å (6 O), In at 2.37 Å (6 O), In at 2.45 Å (5 O); H at 0.976 Å", "from_the_defect_Å": 0.98, "in_the_perfect_film": "In at 2.08 Å (6 O), In at 2.12 Å (5 O), In at 2.12 Å (6 O)", "moved_from_there_Å": 0.43, "in_the_perfect_film_in_r²SCAN": {"C_Q_MHz": 4.87, "η": 0.53}, "C_Q_MHz": {"r²SCAN": -5.39, "LAK": -5.74, "HSE06": -5.34}, "η": {"r²SCAN": 0.31, "LAK": 0.27, "HSE06": 0.32}}, {"nucleus": "¹¹⁵In of atom 65", "is": "the nearest metal to an H on metal", "neighbours": "O at 2.15, 2.18, 2.19 and 2.42 Å; H at 1.80 Å; nearest metal In at 3.19 Å", "from_the_defect_Å": 1.8, "in_the_perfect_film": "O at 2.10, 2.13, 2.17, 2.19, 2.34 and 2.59 Å; nearest metal In at 3.17 Å", "moved_from_there_Å": 0.16, "in_the_perfect_film_in_r²SCAN": {"C_Q_MHz": -259, "η": 0.67}, "C_Q_MHz": {"r²SCAN": -338, "LAK": -336, "HSE06": -355}, "η": {"r²SCAN": 0.51, "LAK": 0.51, "HSE06": 0.51}}], "other_atoms_within_4_Å": {"columns": "the atom (and its neighbours), its distance from the defect in Å, C_Q in MHz in the perfect film in r²SCAN, the same here in r²SCAN, LAK and HSE06, and η here in r²SCAN", "rows": ["O 156 (In4) 2.17 -2.54 -2.50 -2.39 -2.62 0.69", "In 69 (5 O and 1 H, was 6 O) 2.25 -237 -259 -256 -274 0.92", "O 155 (In4) 2.33 5.52 4.73 4.52 4.99 0.23", "In 26 (5 O, was 6 O) 2.40 -130 187 187 198 0.79", "O 121 (In4) 2.58 -1.99 -2.19 -2.02 -2.33 0.52", "O 169 (In4) 2.59 -2.18 -3.06 -2.93 -3.21 0.36", "In 24 (6 O) 2.62 -242 -187 -184 -199 0.51", "O 106 (In4) 2.63 1.77 2.76 2.61 2.92 0.60", "In 2 (6 O) 2.66 203 -166 -164 -174 0.38", "In 48 (6 O) 2.66 118 219 217 227 0.32", "In 52 (5 O) 2.76 -228 -315 -313 -335 0.61", "O 83 (In3) 2.79 5.66 5.49 5.06 5.78 0.61", "O 154 (In3, was In4) 2.81 -3.22 -3.35 -3.12 -3.58 0.39", "O 113 (In3) 3.15 4.08 4.37 3.99 4.67 0.48", "O 90 (In4) 3.17 -1.86 -1.99 -1.92 -2.06 0.58", "O 167 (In4) 3.28 2.78 3.51 3.26 3.72 0.81", "O 178 (In3) 3.37 3.63 3.19 2.89 3.43 0.70", "O 82 (In4) 3.38 2.97 2.17 2.08 2.25 0.54", "In 63 (6 O) 3.40 -277 -271 -270 -285 0.28", "O 122 (In4) 3.47 2.27 -2.27 -2.19 -2.36 0.91", "O 136 (In4) 3.57 -1.64 2.62 2.40 2.81 0.80", "O 171 (In4) 3.63 1.62 1.62 1.47 1.71 0.31", "In 49 (5 O) 3.73 -230 233 231 247 0.91", "In 32 (5 O) 3.85 -242 -222 -221 -233 0.62", "In 3 (5 O) 3.90 122 -133 -133 -138 0.96", "O 119 (In4) 3.90 1.52 1.61 1.42 1.71 0.76", "In 35 (6 O) 3.90 104 165 164 175 0.53", "O 79 (In4) 3.93 2.49 2.69 2.61 2.75 0.33"]}, "run_times": ["r²SCAN ground state, with core levels and field gradients, in VASP, 2 runs (180 to 181 atoms): 461 to 559 s each on 16 vCPUs (Intel Xeon).", "LAK ground state, with core levels and field gradients, in VASP (181 atoms): 741 s on 16 vCPUs (Intel Xeon).", "HSE06 ground state, with core levels and field gradients, in VASP (181 atoms): 2,679 s on 16 vCPUs (Intel Xeon)."]}